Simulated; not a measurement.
{"material": "amorphous SiO₂/largely crystalline HfO₂ with an oxide layer of 50% Hg and 50% Sc", "family": "dipole layers between amorphous silica and largely crystalline hafnia", "design": {"dopant": "Sc", "codopant": "Hg", "share": 50}, "added_cations_1e14_per_cm2": {"Hg": 3.63, "Sc": 3.63}, "method": "Learned potentials made this structure. NEP89 quenched the two films, and PET-MAD relaxed them, and then, with every mass set to 25 u, melted the middle of the stack at 5000 K, held it at 3200 K for 4.5 ps, cooled it to 1400 K in 9 ps and then to 100 K, and relaxed it. r²SCAN at 500 eV (PAW, Γ point, dipole correction) then relaxed it for up to 12 steps, towards 0.12 eV/Å. Atoms tagged 0 stayed where the potentials put them, and those tagged 2 moved as one body. The undoped stacks' and crystalline oxides' values were calculated beforehand in the DFT code, with the same PAW files. A threshold shift is the vacuum step of a blank, which is the same stack with a layer of HfO₂, less this stack's.", "check_against_measurements": "This method missed its check: for six elements, differences between mean shifts were 0.32 V off, where 0.25 was allowed and predicting no change gives 0.44. That supports a large change's direction, and not its size. The other quantities are unchecked. No measured shift was compared for Hg. Measured with Sc alone, in other stacks: −0.05 V for a whole film of its oxide, with fixed charge taken out (Adachi et al., ECS Transactions 11(4), 157, 2007).", "limits": "There is no silicon channel, gate metal or fixed charge, and the layer was put at the interface by hand. The potentials have no explicit long-range electrostatics. PET-MAD's energies favour large dipoles more than r²SCAN's do, so it probably exaggerates differences between layers. The slab's free faces can set its gap. The melt's height is fixed by an assumed volume for each oxide, which the added thickness mostly repeats.", "note": "This is one small glass. Its step scatters from glass to glass by 0.6 to 1.2 V, depending on the layer, so only the mean of many is a prediction. A state's shares are as the DFT code divides it among the atoms, and another division would give other shares.", "zero_of_the_shifts": "The blank only adds HfO₂ to HfO₂, which should shift nothing, yet its vacuum step lies 0.26 ± 0.05 V from that of the stack with no layer, for an unknown cause. So the zero of these shifts is unsure by about that much, and those from the blank were mostly more negative than the measured ones.", "r2SCAN": {"vacuum_step_hafnia_less_silica_eV": -0.678, "slab_gap_eV": 2.182, "highest_filled_state_shares": {"O": 0.95, "Si": 0.0, "Hf": 0.05, "Hg": 0.0, "Sc": 0.0}, "lowest_empty_state_shares": {"O": 0.42, "Si": 0.01, "Hf": 0.03, "Hg": 0.53, "Sc": 0.01}, "threshold_shift_V": -0.784, "largest_force_left_eV_per_angstrom": 0.158, "dopants": {"Hg": {"effective_coordination_number": 1.97, "oxygen_bond_angstrom": 2.118, "share_of_its_oxygens_on_Si": 0.25, "share_of_its_oxygens_on_Hf": 0.62}, "Sc": {"effective_coordination_number": 4.37, "oxygen_bond_angstrom": 2.043, "share_of_its_oxygens_on_Si": 0.23, "share_of_its_oxygens_on_Hf": 0.69}}, "Si_O_Si_bridges": 46, "oxygens_on_one_Si": 4, "O_O_bonds": 1}, "structure_from_the_learned_potentials": {"cell_angstrom": [10.5, 10.5, 29.0], "elements": "O Si O O O O O O O O O O O Si Si Si O O Si Si O O O O Si Si O Si Si O Si O Si O O O O Si O Si Si O O O Si O O O O O Si O O O O O O O Si O Si O Si O O Si Si Si Si O O O Hf O O Hf Hf O O O O O O O O O O O O Hf O O O Hf O Hf O O O O O O Hf O Hf O O Hf Hf Hf O O Hf O O O Hf Hf O O O O Hf O Hf Hf O Hf O Hf O Hf O O Hf Hf O O O Hf O O O Hf O Hg Hg O O Hg O O Sc Sc O O Hg O Sc Sc O O", "tags": "011001110001000011001101111100011001001110000010100101100001111000110011111211222221112122211112112122211122112122221122112121221122211222111212111111111111111111", "positions_angstrom": [[9.02, 7.674, 6.117], [8.197, 7.988, 12.155], [2.988, 7.16, 10.944], [6.569, 7.898, 8.727], [5.704, 0.952, 7.769], [3.313, 8.575, 13.238], [7.047, 6.856, 12.504], [2.648, 1.923, 9.489], [7.184, 9.766, 6.179], [5.627, 4.313, 5.551], [6.888, 3.154, 7.436], [1.388, 3.432, 11.299], [9.786, 10.264, 6.077], [10.114, 6.482, 6.455], [3.222, 9.884, 6.397], [6.782, 3.162, 5.808], [10.412, 2.032, 16.033], [1.653, 6.632, 13.251], [4.653, 4.762, 6.817], [9.652, 3.538, 6.092], [5.628, 6.137, 10.425], [0.855, 5.932, 10.44], [3.261, 10.345, 7.949], [5.891, 2.79, 9.792], [5.83, 5.855, 12.016], [2.315, 6.209, 9.814], [1.908, 9.954, 10.261], [0.011, 6.371, 13.466], [9.175, 4.836, 8.714], [6.327, 1.685, 5.317], [5.993, 0.391, 6.245], [6.998, 10.161, 10.118], [4.449, 9.732, 13.55], [0.166, 2.249, 5.95], [3.303, 5.57, 6.392], [10.187, 5.021, 12.591], [5.41, 5.811, 7.783], [2.508, 6.942, 6.809], [5.172, 9.849, 12.088], [5.632, 2.866, 11.391], [7.692, 8.869, 9.388], [2.224, 7.022, 8.402], [3.272, 8.268, 6.317], [9.987, 6.098, 8.047], [8.67, 9.215, 6.608], [1.891, 0.118, 5.776], [8.438, 8.009, 10.546], [4.352, 3.371, 7.653], [6.457, 1.561, 11.976], [10.084, 5.055, 5.645], [0.534, 0.724, 6.479], [9.598, 4.171, 10.128], [1.067, 7.062, 6.098], [3.843, 0.58, 14.174], [6.157, 4.241, 12.113], [8.748, 9.251, 8.229], [8.274, 3.358, 5.236], [9.363, 3.619, 7.675], [5.638, 2.512, 8.242], [3.998, 2.909, 11.508], [6.613, 10.444, 11.68], [6.762, 1.91, 16.215], [0.259, 4.604, 11.151], [4.597, 10.316, 5.677], [0.81, 0.624, 8.109], [6.348, 6.304, 8.983], [2.775, 3.214, 10.451], [3.067, 7.119, 12.56], [2.168, 0.381, 8.999], [7.698, 5.417, 8.978], [7.716, 9.533, 12.524], [2.997, 4.697, 9.725], [0.272, 7.538, 18.611], [9.114, 8.892, 18.275], [7.399, 4.386, 16.98], [1.999, 0.781, 23.331], [1.989, 10.215, 19.628], [0.317, 3.573, 20.119], [3.748, 7.18, 23.763], [3.748, 9.987, 23.704], [7.247, 9.989, 23.712], [7.25, 1.93, 23.762], [3.749, 4.737, 23.709], [7.242, 8.964, 20.1], [9.117, 1.143, 18.027], [1.979, 1.034, 18.021], [8.989, 4.784, 21.755], [3.74, 0.884, 19.963], [8.998, 7.505, 21.948], [8.998, 0.783, 23.334], [5.497, 10.032, 21.75], [7.037, 0.89, 19.362], [1.906, 8.799, 18.151], [5.397, 10.147, 19.506], [3.702, 8.827, 20.016], [1.999, 6.032, 23.336], [0.203, 6.109, 20.016], [7.344, 3.63, 20.03], [8.988, 10.032, 21.75], [9.317, 3.622, 18.152], [7.247, 4.74, 23.717], [5.498, 4.784, 21.755], [5.5, 0.782, 23.335], [6.233, 5.716, 15.068], [5.482, 4.883, 19.57], [3.714, 3.582, 20.093], [3.748, 1.928, 23.762], [0.25, 3.368, 22.236], [0.321, 2.262, 18.413], [1.994, 4.936, 19.64], [1.996, 4.779, 21.753], [9.13, 6.359, 17.979], [3.751, 8.617, 22.233], [2.0, 2.253, 21.944], [5.499, 7.505, 21.95], [1.996, 10.028, 21.748], [3.633, 7.452, 18.317], [8.989, 4.95, 19.605], [0.246, 9.987, 23.701], [0.25, 7.18, 23.762], [4.116, 2.745, 16.131], [0.317, 8.841, 20.161], [0.249, 8.617, 22.232], [5.541, 8.509, 18.167], [7.249, 3.373, 22.239], [8.902, 10.38, 19.612], [7.25, 7.181, 23.764], [3.75, 3.368, 22.235], [0.246, 0.862, 19.914], [7.534, 2.497, 17.971], [0.25, 1.928, 23.761], [8.997, 6.034, 23.339], [5.501, 2.255, 21.95], [7.165, 6.135, 19.662], [7.444, 7.708, 18.429], [5.5, 6.033, 23.34], [8.999, 2.256, 21.948], [0.248, 4.738, 23.707], [5.073, 5.872, 17.67], [3.665, 2.227, 18.429], [2.031, 3.548, 18.132], [1.999, 7.502, 21.946], [1.872, 6.313, 18.126], [7.248, 8.622, 22.236], [9.995, 6.163, 14.954], [0.418, 0.392, 14.624], [2.285, 3.059, 15.38], [5.474, 3.272, 18.284], [4.43, 6.214, 12.821], [1.995, 9.001, 15.658], [3.611, 7.653, 16.257], [7.409, 7.607, 16.42], [5.566, 4.331, 16.352], [5.542, 7.487, 15.726], [9.621, 7.624, 12.831], [4.759, 0.539, 17.707], [1.067, 10.426, 12.112], [5.497, 9.296, 14.731], [5.193, 0.86, 15.807], [8.258, 5.858, 15.954], [0.294, 3.126, 15.145], [3.781, 6.077, 19.852]]}, "structure_after_r2SCAN": {"cell_angstrom": [10.5, 10.5, 29.0], "elements": "O Si O O O O O O O O O O O Si Si Si O O Si Si O O O O Si Si O Si Si O Si O Si O O O O Si O Si Si O O O Si O O O O O Si O O O O O O O Si O Si O Si O O Si Si Si Si O O O Hf O O Hf Hf O O O O O O O O O O O O Hf O O O Hf O Hf O O O O O O Hf O Hf O O Hf Hf Hf O O Hf O O O Hf Hf O O O O Hf O Hf Hf O Hf O Hf O Hf O O Hf Hf O O O Hf O O O Hf O Hg Hg O O Hg O O Sc Sc O O Hg O Sc Sc O O", "tags": "011001110001000011001101111100011001001110000010100101100001111000110011111211222221112122211112112122211122112122221122112121221122211222111212111111111111111111", "positions_angstrom": [[9.02, 7.674, 6.117], [8.258, 7.995, 12.141], [3.086, 7.087, 10.898], [6.569, 7.898, 8.727], [5.704, 0.952, 7.769], [3.336, 8.475, 13.161], [7.109, 6.867, 12.494], [2.656, 1.888, 9.539], [7.184, 9.766, 6.179], [5.627, 4.313, 5.551], [6.888, 3.154, 7.436], [1.411, 3.442, 11.316], [9.786, 10.264, 6.077], [10.114, 6.482, 6.455], [3.222, 9.884, 6.397], [6.782, 3.162, 5.808], [10.642, 2.01, 15.88], [1.722, 6.52, 13.136], [4.653, 4.762, 6.817], [9.652, 3.538, 6.092], [5.666, 6.122, 10.438], [0.884, 5.924, 10.432], [3.261, 10.345, 7.949], [5.903, 2.768, 9.79], [5.922, 5.826, 12.015], [2.34, 6.176, 9.788], [1.912, 9.871, 10.206], [0.095, 6.363, 13.415], [9.175, 4.836, 8.714], [6.327, 1.685, 5.317], [5.993, 0.391, 6.245], [7.0, 10.156, 10.108], [4.494, 9.554, 13.504], [0.166, 2.249, 5.95], [3.303, 5.57, 6.392], [10.157, 5.033, 12.559], [5.41, 5.811, 7.783], [2.508, 6.942, 6.809], [5.154, 9.889, 12.058], [5.666, 2.861, 11.383], [7.697, 8.863, 9.383], [2.224, 7.022, 8.402], [3.272, 8.268, 6.317], [9.987, 6.098, 8.047], [8.67, 9.215, 6.608], [1.891, 0.118, 5.776], [8.474, 8.018, 10.533], [4.352, 3.371, 7.653], [6.474, 1.552, 11.988], [10.084, 5.055, 5.645], [0.534, 0.724, 6.479], [9.62, 4.163, 10.116], [1.067, 7.062, 6.098], [3.727, 0.277, 14.288], [6.244, 4.216, 12.083], [8.748, 9.251, 8.229], [8.274, 3.358, 5.236], [9.363, 3.619, 7.675], [5.638, 2.512, 8.242], [4.03, 2.919, 11.522], [6.627, 10.438, 11.665], [6.998, 1.867, 15.986], [0.272, 4.602, 11.141], [4.597, 10.316, 5.677], [0.81, 0.624, 8.109], [6.348, 6.304, 8.983], [2.793, 3.205, 10.466], [3.139, 7.012, 12.51], [2.168, 0.381, 8.999], [7.698, 5.417, 8.978], [7.741, 9.535, 12.502], [3.004, 4.659, 9.692], [0.504, 7.297, 18.332], [9.352, 8.683, 18.055], [7.612, 4.253, 16.943], [2.257, 0.52, 23.095], [2.225, 9.975, 19.42], [0.591, 3.331, 19.888], [4.006, 6.919, 23.526], [4.006, 9.726, 23.467], [7.505, 9.728, 23.475], [7.508, 1.67, 23.525], [4.007, 4.477, 23.472], [7.503, 8.75, 19.874], [9.355, 0.936, 17.801], [2.235, 0.803, 17.742], [9.246, 4.523, 21.519], [3.974, 0.645, 19.723], [9.255, 7.245, 21.711], [9.256, 0.523, 23.097], [5.755, 9.771, 21.513], [7.275, 0.664, 19.138], [2.07, 8.665, 17.76], [5.65, 9.91, 19.312], [3.888, 8.585, 19.728], [2.257, 5.771, 23.099], [0.447, 5.871, 19.748], [7.598, 3.386, 19.786], [9.245, 9.772, 21.513], [9.581, 3.416, 17.948], [7.504, 4.479, 23.48], [5.755, 4.523, 21.518], [5.758, 0.522, 23.098], [6.517, 5.439, 14.853], [5.733, 4.657, 19.356], [3.953, 3.343, 19.864], [4.006, 1.667, 23.525], [0.507, 3.108, 21.999], [0.564, 2.056, 18.213], [2.245, 4.72, 19.428], [2.254, 4.519, 21.516], [9.348, 6.158, 17.771], [4.008, 8.357, 21.996], [2.257, 1.992, 21.707], [5.757, 7.244, 21.713], [2.254, 9.768, 21.512], [3.921, 7.191, 18.066], [9.22, 4.744, 19.392], [0.504, 9.727, 23.464], [0.507, 6.919, 23.525], [4.354, 2.546, 15.894], [0.641, 8.563, 19.895], [0.507, 8.356, 21.995], [5.793, 8.303, 17.992], [7.506, 3.113, 22.002], [9.136, 10.16, 19.388], [7.508, 6.921, 23.527], [4.007, 3.108, 21.999], [0.504, 0.619, 19.674], [7.793, 2.316, 17.82], [0.508, 1.668, 23.524], [9.255, 5.773, 23.102], [5.759, 1.995, 21.713], [7.394, 5.918, 19.452], [7.679, 7.497, 18.224], [5.758, 5.772, 23.103], [9.257, 1.996, 21.711], [0.505, 4.477, 23.47], [5.296, 5.672, 17.4], [3.912, 2.026, 18.237], [2.283, 3.331, 17.899], [2.256, 7.242, 21.709], [2.146, 6.125, 17.917], [7.506, 8.362, 21.999], [10.222, 6.171, 14.933], [0.382, 0.578, 14.334], [2.512, 3.044, 15.273], [5.701, 3.038, 18.077], [4.524, 6.17, 12.835], [2.778, 9.605, 15.951], [3.899, 7.548, 16.05], [7.604, 7.395, 16.208], [5.858, 4.06, 16.138], [5.769, 7.218, 15.482], [9.691, 7.638, 12.815], [5.028, 0.331, 17.463], [1.121, 10.269, 12.03], [5.661, 9.187, 14.566], [5.493, 0.737, 15.637], [8.482, 5.646, 15.82], [0.517, 3.163, 15.05], [4.054, 5.832, 19.626]]}, "run_times": ["melt and quench of 2 cells with the learned potential PET-MAD, 64 runs (162 atoms): 2,800 to 8,957 s each on 4 vCPUs (AMD EPYC, Intel Xeon).", "r²SCAN relaxation, 122 runs (162 atoms): 133 to 1,452 s each on 16 vCPUs (AMD EPYC, Intel Xeon).", "HSE06 single point, 2 runs (162 atoms): 422 to 810 s each on 16 vCPUs (AMD EPYC, Intel Xeon)."]}